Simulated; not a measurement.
{"material": "amorphous SiO₂/largely crystalline HfO₂ with an oxide layer of 75% Zr and 25% La", "family": "dipole layers between amorphous silica and largely crystalline hafnia", "design": {"dopant": "La", "codopant": "Zr", "share": 75}, "added_cations_1e14_per_cm2": {"La": 1.81, "Zr": 5.44}, "method": "Learned potentials made this structure. NEP89 quenched the two films, and PET-MAD relaxed them, and then, with every mass set to 25 u, melted the middle of the stack at 5000 K, held it at 3200 K for 4.5 ps, cooled it to 1400 K in 9 ps and then to 100 K, and relaxed it. r²SCAN at 500 eV (PAW, Γ point, dipole correction) then relaxed it for up to 12 steps, towards 0.12 eV/Å. Atoms tagged 0 stayed where the potentials put them, and those tagged 2 moved as one body. The undoped stacks' and crystalline oxides' values were calculated beforehand in the DFT code, with the same PAW files. A threshold shift is the vacuum step of a blank, which is the same stack with a layer of HfO₂, less this stack's.", "check_against_measurements": "This method missed its check: for six elements, differences between mean shifts were 0.32 V off, where 0.25 was allowed and predicting no change gives 0.44. That supports a large change's direction, and not its size. The other quantities are unchecked. No measured shift was compared for Zr.", "limits": "There is no silicon channel, gate metal or fixed charge, and the layer was put at the interface by hand. The potentials have no explicit long-range electrostatics. PET-MAD's energies favour large dipoles more than r²SCAN's do, so it probably exaggerates differences between layers. The slab's free faces can set its gap. The melt's height is fixed by an assumed volume for each oxide, which the added thickness mostly repeats.", "note": "This is one small glass. Its step scatters from glass to glass by 0.6 to 1.2 V, depending on the layer, so only the mean of many is a prediction. A state's shares are as the DFT code divides it among the atoms, and another division would give other shares.", "zero_of_the_shifts": "The blank only adds HfO₂ to HfO₂, which should shift nothing, yet its vacuum step lies 0.26 ± 0.05 V from that of the stack with no layer, for an unknown cause. So the zero of these shifts is unsure by about that much, and those from the blank were mostly more negative than the measured ones. This layer's mean shift is negative from the blank and positive from the stack with no layer, so the calculation doesn't show which way it moves a threshold.", "threshold_shift_of_all_cells_V": {"mean": -0.254, "standard_error": 0.067, "cells": 128, "mean_from_the_stack_with_no_layer": 0.01}, "r2SCAN": {"vacuum_step_hafnia_less_silica_eV": -0.713, "slab_gap_eV": 3.964, "highest_filled_state_shares": {"O": 0.93, "Si": 0.0, "Hf": 0.06, "Zr": 0.0, "La": 0.0}, "lowest_empty_state_shares": {"O": 0.32, "Si": 0.0, "Hf": 0.26, "Zr": 0.41, "La": 0.0}, "threshold_shift_V": -0.875, "largest_force_left_eV_per_angstrom": 0.126, "dopants": {"La": {"effective_coordination_number": 4.44, "oxygen_bond_angstrom": 2.387, "share_of_its_oxygens_on_Si": 0.56, "share_of_its_oxygens_on_Hf": 0.56}, "Zr": {"effective_coordination_number": 5.13, "oxygen_bond_angstrom": 2.064, "share_of_its_oxygens_on_Si": 0.17, "share_of_its_oxygens_on_Hf": 0.77}}, "Si_O_Si_bridges": 42, "oxygens_on_one_Si": 11, "O_O_bonds": 0}, "structure_from_the_learned_potentials": {"cell_angstrom": [10.5, 10.5, 29.0], "elements": "O Si O O Si O O O O O O O Si Si O O Si Si O O Si O O O O O O Si Si O Si Si O Si Si Si O Si O O O Si Si O O O O O Si Si O O Si Si O O O O O O Si O O O O Si O O O O Si O O O O Hf O O Hf O O O O O O O Hf O O O O O O Hf O O O O Hf O O O Hf Hf O O Hf Hf O O O O O O O O Hf O Hf O Hf Hf O Hf O Hf O Hf O Hf Hf O Hf O O Hf O Hf Hf O O Hf O Hf O Zr O O Zr O Zr O Zr O O O Zr Zr O La O O O O La O O", "tags": "11101010001001110000010010011111101100010101111100010010000101001011001012222211221111222121212211221211112221111112122212222121211121212221121111111111111111111111111", "positions_angstrom": [[3.992, 4.304, 10.545], [3.411, 7.617, 12.053], [0.4, 1.766, 11.212], [10.174, 3.996, 5.246], [7.019, 2.043, 11.781], [6.128, 1.006, 5.723], [7.458, 3.571, 11.969], [4.032, 7.667, 8.347], [0.287, 7.834, 7.561], [8.171, 8.088, 7.911], [9.406, 9.584, 12.05], [9.475, 1.37, 5.637], [5.433, 10.312, 6.618], [3.734, 3.238, 9.293], [9.882, 8.345, 9.899], [7.893, 1.072, 12.792], [9.619, 8.668, 8.311], [2.504, 10.096, 6.879], [2.319, 4.42, 5.624], [2.261, 8.677, 6.077], [0.765, 8.012, 6.017], [6.721, 7.249, 9.871], [1.303, 0.606, 6.506], [10.314, 9.224, 5.406], [0.374, 7.578, 12.472], [5.412, 8.695, 6.3], [7.575, 3.194, 5.547], [3.131, 4.523, 11.913], [7.916, 9.931, 12.624], [4.819, 2.021, 9.428], [5.935, 8.396, 10.754], [4.674, 2.676, 16.381], [10.307, 4.011, 9.778], [4.936, 7.294, 7.043], [4.348, 2.123, 13.38], [0.962, 3.089, 10.522], [6.409, 2.52, 7.85], [6.594, 1.3, 8.911], [6.242, 6.45, 7.49], [2.204, 2.669, 9.53], [8.523, 5.543, 8.469], [9.668, 8.031, 11.495], [10.264, 0.127, 6.29], [7.4, 1.458, 10.26], [1.598, 4.075, 11.666], [8.571, 2.486, 17.612], [3.946, 5.778, 16.308], [6.927, 9.466, 11.429], [9.132, 2.937, 5.954], [0.816, 5.0, 5.878], [6.099, 10.469, 8.101], [2.696, 8.183, 10.64], [6.217, 2.586, 6.225], [9.75, 4.507, 8.343], [5.057, 7.572, 11.843], [9.269, 3.171, 7.558], [0.504, 5.069, 7.476], [4.152, 6.164, 6.166], [0.719, 6.55, 5.313], [4.856, 9.359, 9.998], [3.755, 4.588, 6.397], [3.198, 1.018, 13.311], [2.544, 9.824, 8.471], [3.454, 4.271, 7.96], [3.062, 6.078, 12.354], [7.463, 6.754, 8.483], [5.507, 1.823, 12.268], [1.232, 5.606, 15.195], [3.888, 0.28, 6.477], [4.923, 3.544, 5.898], [3.474, 8.796, 9.345], [9.679, 10.195, 7.753], [2.078, 0.858, 19.602], [2.928, 2.379, 21.734], [0.202, 2.37, 21.929], [4.332, 7.62, 22.225], [2.96, 0.622, 23.685], [8.212, 0.622, 23.686], [6.42, 9.213, 19.589], [5.916, 3.713, 16.458], [0.196, 5.867, 21.934], [8.206, 4.121, 23.7], [9.979, 0.678, 20.057], [4.937, 4.101, 20.164], [10.392, 2.56, 15.001], [0.336, 1.114, 17.658], [9.579, 4.117, 22.225], [2.956, 4.119, 23.695], [0.521, 0.616, 23.744], [7.5, 7.442, 19.484], [2.919, 5.865, 21.737], [9.982, 6.119, 18.429], [8.169, 5.865, 21.739], [0.85, 2.459, 19.534], [8.179, 2.381, 21.739], [0.203, 9.365, 21.926], [3.06, 3.117, 16.299], [0.521, 7.615, 20.363], [1.67, 2.37, 23.317], [8.209, 7.618, 23.69], [5.159, 9.92, 15.033], [5.767, 7.625, 23.754], [6.873, 9.47, 15.747], [8.974, 4.292, 18.261], [0.694, 3.718, 17.742], [7.295, 4.142, 19.393], [4.332, 4.121, 22.224], [6.921, 2.373, 23.322], [5.448, 9.37, 21.933], [8.011, 5.381, 16.889], [7.269, 0.691, 19.434], [9.649, 7.64, 15.728], [8.124, 0.54, 16.06], [1.956, 3.96, 20.033], [5.488, 6.165, 18.135], [0.517, 7.618, 23.749], [1.255, 1.616, 16.031], [5.772, 0.621, 23.747], [9.584, 7.616, 22.222], [5.765, 4.121, 23.753], [3.62, 0.206, 18.495], [4.338, 0.623, 22.221], [2.957, 7.618, 23.692], [6.916, 5.87, 23.325], [5.453, 2.374, 21.932], [5.999, 5.703, 16.141], [5.445, 5.873, 21.938], [0.834, 9.47, 19.72], [2.926, 9.369, 21.736], [0.937, 5.685, 19.836], [8.868, 0.465, 18.098], [5.078, 9.271, 18.089], [1.669, 9.366, 23.317], [4.899, 1.918, 17.852], [8.178, 9.368, 21.737], [6.217, 5.855, 19.914], [0.515, 4.117, 23.751], [9.589, 0.618, 22.219], [6.919, 9.37, 23.319], [4.824, 0.65, 20.117], [4.907, 7.615, 20.131], [1.665, 5.865, 23.321], [2.566, 8.958, 18.804], [2.177, 4.929, 16.734], [7.599, 9.318, 17.808], [7.509, 5.454, 12.705], [6.231, 5.546, 14.114], [5.02, 2.079, 14.882], [6.003, 2.423, 19.678], [8.446, 7.035, 11.833], [8.726, 7.489, 17.531], [2.938, 8.655, 13.178], [3.217, 9.67, 15.016], [3.792, 3.634, 13.105], [9.021, 5.166, 13.891], [3.15, 8.212, 16.26], [3.83, 7.462, 17.965], [10.365, 6.599, 14.279], [1.222, 0.034, 14.765], [8.251, 2.666, 15.216], [2.282, 6.162, 18.368], [6.886, 7.538, 16.211], [7.683, 9.138, 13.961], [9.919, 4.081, 20.104], [1.216, 0.095, 12.444], [9.99, 9.102, 18.297], [3.024, 0.553, 16.599]]}, "structure_after_r2SCAN": {"cell_angstrom": [10.5, 10.5, 29.0], "elements": "O Si O O Si O O O O O O O Si Si O O Si Si O O Si O O O O O O Si Si O Si Si O Si Si Si O Si O O O Si Si O O O O O Si Si O O Si Si O O O O O O Si O O O O Si O O O O Si O O O O Hf O O Hf O O O O O O O Hf O O O O O O Hf O O O O Hf O O O Hf Hf O O Hf Hf O O O O O O O O Hf O Hf O Hf Hf O Hf O Hf O Hf O Hf Hf O Hf O O Hf O Hf Hf O O Hf O Hf O Zr O O Zr O Zr O Zr O O O Zr Zr O La O O O O La O O", "tags": "11101010001001110000010010011111101100010101111100010010000101001011001012222211221111222121212211221211112221111112122212222121211121212221121111111111111111111111111", "positions_angstrom": [[4.026, 4.329, 10.51], [3.402, 7.6, 12.02], [0.333, 1.84, 11.221], [10.174, 3.996, 5.246], [7.12, 1.862, 11.753], [6.128, 1.006, 5.723], [7.624, 3.354, 11.986], [4.032, 7.667, 8.347], [0.287, 7.834, 7.561], [8.171, 8.088, 7.911], [9.553, 9.439, 12.116], [9.475, 1.37, 5.637], [5.433, 10.312, 6.618], [3.744, 3.242, 9.288], [9.954, 8.402, 9.864], [7.996, 0.894, 12.765], [9.619, 8.668, 8.311], [2.504, 10.096, 6.879], [2.319, 4.42, 5.624], [2.261, 8.677, 6.077], [0.765, 8.012, 6.017], [6.713, 7.21, 9.869], [1.303, 0.606, 6.506], [10.314, 9.224, 5.406], [0.599, 7.372, 12.233], [5.412, 8.695, 6.3], [7.575, 3.194, 5.547], [3.219, 4.504, 11.91], [8.022, 9.74, 12.626], [4.83, 2.021, 9.421], [5.941, 8.356, 10.758], [5.258, 2.589, 16.203], [10.328, 4.069, 9.793], [4.936, 7.294, 7.043], [4.543, 2.087, 13.32], [0.975, 3.12, 10.536], [6.409, 2.52, 7.85], [6.594, 1.3, 8.911], [6.242, 6.45, 7.49], [2.21, 2.693, 9.545], [8.523, 5.543, 8.469], [9.853, 7.957, 11.42], [10.264, 0.127, 6.29], [7.474, 1.352, 10.211], [1.67, 4.051, 11.707], [9.19, 2.368, 17.265], [4.546, 5.752, 16.072], [7.02, 9.351, 11.42], [9.132, 2.937, 5.954], [0.816, 5.0, 5.878], [6.099, 10.469, 8.101], [2.72, 8.108, 10.594], [6.217, 2.586, 6.225], [9.75, 4.507, 8.343], [5.043, 7.572, 11.843], [9.269, 3.171, 7.558], [0.504, 5.069, 7.476], [4.152, 6.164, 6.166], [0.719, 6.55, 5.313], [4.878, 9.352, 10.007], [3.755, 4.588, 6.397], [3.306, 1.085, 13.502], [2.544, 9.824, 8.471], [3.454, 4.271, 7.96], [3.089, 6.051, 12.382], [7.463, 6.754, 8.483], [5.571, 1.66, 12.12], [1.791, 5.295, 14.914], [3.888, 0.28, 6.477], [4.923, 3.544, 5.898], [3.485, 8.797, 9.348], [9.679, 10.195, 7.753], [2.694, 0.707, 19.42], [3.594, 2.235, 21.478], [0.868, 2.226, 21.673], [4.998, 7.476, 21.968], [3.626, 0.478, 23.429], [8.878, 0.478, 23.429], [7.065, 9.056, 19.386], [6.524, 3.599, 16.233], [0.862, 5.723, 21.677], [8.872, 3.977, 23.444], [10.569, 0.496, 19.834], [5.578, 3.956, 19.922], [10.874, 2.124, 14.577], [0.907, 1.054, 17.568], [10.245, 3.973, 21.968], [3.622, 3.975, 23.438], [1.188, 0.472, 23.488], [8.131, 7.272, 19.245], [3.586, 5.721, 21.481], [10.627, 5.966, 18.127], [8.836, 5.721, 21.483], [1.462, 2.29, 19.334], [8.845, 2.237, 21.482], [0.869, 9.221, 21.669], [3.68, 3.086, 16.191], [1.043, 7.486, 20.075], [2.336, 2.226, 23.06], [8.875, 7.474, 23.434], [5.443, 9.871, 14.945], [6.434, 7.481, 23.498], [7.106, 9.386, 15.794], [9.604, 4.157, 17.964], [1.272, 3.543, 17.328], [7.936, 3.988, 19.122], [4.998, 3.977, 21.968], [7.587, 2.229, 23.065], [6.115, 9.226, 21.676], [8.621, 5.242, 16.615], [7.904, 0.601, 19.189], [10.243, 7.395, 15.412], [8.437, 0.416, 15.896], [2.588, 3.825, 19.643], [6.059, 5.975, 17.934], [1.184, 7.474, 23.493], [1.791, 1.653, 15.955], [6.438, 0.477, 23.49], [10.25, 7.472, 21.965], [6.431, 3.977, 23.497], [4.227, 0.084, 18.296], [5.004, 0.479, 21.964], [3.623, 7.474, 23.435], [7.582, 5.726, 23.068], [6.119, 2.23, 21.675], [6.597, 5.608, 15.947], [6.112, 5.729, 21.682], [1.42, 9.334, 19.428], [3.593, 9.224, 21.48], [1.532, 5.557, 19.582], [9.44, 0.358, 17.835], [5.742, 9.17, 17.782], [2.335, 9.222, 23.06], [5.54, 1.773, 17.621], [8.845, 9.224, 21.481], [6.869, 5.699, 19.665], [1.181, 3.973, 23.494], [10.255, 0.473, 21.963], [7.585, 9.226, 23.062], [5.476, 0.49, 19.876], [5.568, 7.514, 19.874], [2.331, 5.721, 23.064], [3.225, 8.832, 18.656], [2.793, 4.878, 16.497], [8.248, 9.167, 17.67], [7.911, 5.281, 12.528], [6.675, 5.513, 13.927], [5.484, 2.048, 14.668], [6.646, 2.29, 19.448], [8.632, 6.936, 11.661], [9.368, 7.376, 17.227], [2.939, 8.635, 13.149], [3.494, 9.564, 14.926], [3.98, 3.599, 13.034], [9.469, 4.932, 13.651], [3.556, 8.094, 16.155], [4.434, 7.339, 17.76], [10.916, 6.293, 13.99], [1.543, -0.149, 15.017], [8.671, 2.513, 14.961], [2.888, 6.066, 18.16], [7.444, 7.435, 16.109], [7.816, 8.966, 13.965], [10.557, 3.934, 19.825], [1.044, 0.435, 12.849], [10.651, 8.993, 17.938], [3.482, 0.552, 16.504]]}, "run_times": ["melt and quench of 2 cells with the learned potential PET-MAD, 64 runs (167 atoms): 2,457 to 5,868 s each on 4 vCPUs (AMD EPYC, Intel Xeon).", "r²SCAN relaxation, 128 runs (167 atoms): 83 to 925 s each on 16 vCPUs (AMD EPYC, Intel Xeon).", "HSE06 single point, 4 runs (167 atoms): 431 to 597 s each on 16 vCPUs (AMD EPYC)."]}